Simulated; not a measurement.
{"formula": "Th2IrAs2", "space_group": "P6_3/mmc", "property": "optical response and colour of a metal", "method": {"name": "r²SCAN", "program": "dft", "known_error": "In our tests on 21 metals, its reflectance near 633 nm missed the measured one by 4 percentage points in the median, but by 19 to 28 in copper, TiN and AuAl₂, and in an earlier test by 38 in VN."}, "notes": ["The spectrum is that of independent particles, without local fields or spin–orbit coupling. The free electrons' damping isn't calculated, but taken as 0.1 eV. The transitions between bands are smeared by 0.1 eV, and their lifetimes, which would smooth peaks and dips, are left out.", "A reflectance is a flat surface's at normal incidence, and the colour is that of its mirror reflection in daylight. They and ε are means over polarisations. The film is free-standing and has that mean ε, and the sunlight is AM1.5G. The sphere is far smaller than the wavelength, and a value for a range is a mean over photon energy. The dip is the lowest clear local minimum from 390 to 750 nm, and its place is only rough.", "The lowest plasmon is taken as the first energy at which ε₁ rises through zero with an ε₂ under 2, or under 5 if that zero is sharp. The strongest peak of energy loss can lie far higher. Over 8 eV ε₁ often grazes zero, so the plasmon can be many eV wide, and another zero could have counted. Its energy hasn't been tested against measurement."], "structure": {"cell": {"a": 4.288, "c": 14.918}, "sites": [["Th", "4f", "1/3", "2/3", 0.6204], ["Ir", "2b", 0, 0, 0.25], ["As", "2a", 0, 0, 0], ["As", "2c", "1/3", "2/3", 0.25]], "relaxed_in": "r²SCAN", "starting_structure": "a calculated one from the Alexandria database"}, "values": {"unscreened_plasma_energy_of_free_electrons_eV": 2.62, "least_unscreened_plasma_energy_over_polarisations_eV": 2.49, "polarisation_of_plasmon_and_onset": "none, as they are those of the mean ε", "lowest_plasmon_eV": 15.69, "interband_onset_eV": null, "reflectance_percent": {"450 nm": 36, "550 nm": 38, "633 nm": 46, "650 nm": 46}, "permittivity_at_633_nm": {"ε1": 5.4, "ε2": 16}, "dip_in_reflectance": {"wavelength_nm": 480, "reflectance_percent": 35}, "interband_ε2": {"0.5 eV": 8.2, "0.75 eV": 20, "1 eV": 31, "1.25 eV": 15, "1.5 eV": 9.8, "2 eV": 15, "3 eV": 13, "5 eV": 9.4}, "colour_CIELAB": {"L*": 69, "a*": 5, "b*": 3, "C*": 6}, "sunlight_absorbed_by_an_opaque_piece_percent": 56, "daylight_through_a_10_nm_film_percent": 40, "width_of_hyperbolic_range_eV": 0.0, "absorption_of_a_small_sphere_in_water_um2_per_um3": {"400 to 700 nm": 11, "700 to 1350 nm": 5.8}, "mean_interband_ε2_from_800_to_2500_nm": 19}, "ground_state": {"method": "r²SCAN", "program": "dft", "energy_above_hull_meV_per_atom": 0, "magnetic_order": "none"}, "notes_on_the_results": {"notes": ["The free electrons' plasma energy is 2.62 eV (2.7 across c and 2.5 along c). The mean ε₁ first rises through zero at 0.47 eV, but with an ε₂ of 14 that is too damped to count as a plasmon. The lowest zero that is sharp, or has little loss, is the plasmon at 15.69 eV.", "Up to 8 eV, the mean ε₂ of the transitions between bands has local peaks of 31 at 1.0 eV, 17 at 1.9 eV and 16 at 3.2 eV. It is already over 1 at 0.3 eV, the lowest energy that is looked at, so no onset is given. A clear window, in which it stays under 1 just above the plasmon, is looked for only where the plasmon lies under 5 eV.", "Between 0.5 and 5 eV, a small sphere of it in water absorbs with its most prominent peak at 2.38 eV, where its cross-section for each volume is 14 μm² per μm³ and ε is 0.12 + 7.5i for the polarisation that absorbs most. By 5 eV that cross-section has risen further, to 45. The sphere's plasmon needs ε₁ near −3.5 and a small ε₂.", "From 1.10 eV to 1.57 eV, ε₁ is negative for one polarisation and positive for another, and that is the widest of several such stretches. But to count as hyperbolic it has to be larger in size than ε₂ in both, and no such range is 0.05 eV wide. Within that stretch it comes nearest at 1.28 eV, where ε is 6.7 + 9.0i across c and −14 + 22i along c."]}, "run_times": {"this_property": ["r²SCAN single point with independent-particle optics (10 atoms, 300 k-points, 197 bands, k·p interpolation between the k-points): 54 s on 4 vCPUs (AMD EPYC)."]}}